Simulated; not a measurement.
{"formula": "Y11Sn10", "space_group": "I4/mmm", "property": "vacancy", "of": {"defect": "Y vacancy", "site": ["Y", "16n", 0, 0.3296, 0.3986], "charge": 0}, "method": {"name": "r²SCAN supercell, relaxed in a fixed cell", "program": "dft", "known_error": "In 25 pure metals the vacancy's energy was 0.3 eV from the measured one on average and up to 1.1 eV off; no alloy or metallic compound was checked, and of magnetic compounds only two oxides, whose O vacancies were 0.3 and 0.9 eV too high."}, "notes": ["It is in a supercell of 84 atoms that repeats every 11.6 Å.", "Its cell was run without spin, so no moment was looked for.", "In the compound the chemical potential of Y is at most its element's, and wherever it is lower, the vacancy costs less by as much.", "An element's sites are numbered in the order in which the structure lists them.", "The values leave out spin–orbit coupling."], "values": {"formation_energy_with_its_atom_put_in_its_element_eV": 2.27, "the_same_with_no_atom_moved_eV": 2.54, "element_as": "hcp Y (space group P6_3/mmc, ferromagnetic in r²SCAN, unlike the real metal; the moments lower that metal by about 40 meV per Y atom)", "change_of_net_moment_muB": null}, "structure": {"cell": {"a": 11.625, "c": 17.149}, "sites": [["Y", "4e", 0, 0, 0.3366], ["Y", "8h", 0.175, 0.175, 0], ["Y", "16n", 0, 0.2517, 0.1891], ["Y", "16n", 0, 0.3296, 0.3986], ["Sn", "4d", 0, 0.5, 0.25], ["Sn", "4e", 0, 0, 0.1148], ["Sn", "8h", 0.3721, 0.3721, 0], ["Sn", "8i", 0.3554, 0, 0], ["Sn", "16m", 0.2062, 0.2062, 0.3231]], "relaxed_in": "r²SCAN", "starting_structure": "a calculated one from the Materials Project"}, "ground_state": {"method": "r²SCAN", "program": "dft", "energy_above_hull_meV_per_atom": 5, "magnetic_order": "none"}, "notes_on_the_results": {"notes": ["Of the sites that DFT relaxed, the cheapest is Y4.", "Relaxing moves the nearest atoms: 7 Sn by between 0.15 Å inwards and 0.09 Å outwards; 1 Y by 0.09 Å inwards.", "A learned potential (PET-OMat) gave DFT its first guesses, and found no other low minimum by pushing the atoms around this vacancy. Also relaxed: Y1, 0.01 eV higher (its largest move is Sn's 0.13 Å); Y2, 0.08 eV higher (its largest move is Sn's 0.42 Å); Y3, 0.55 eV higher (its largest move is Sn's 0.20 Å). Part of that comparison is only on the relaxation's coarser k-points."]}, "run_times": {"this_property": ["The learned potential PET-OMat, relaxations of a supercell with a vacancy (83 atoms, 4 defect positions): 48 s on 16 vCPUs (AMD EPYC).", "r²SCAN relaxation in a fixed cell, 6 runs (8 k-points): from 48 s (83 atoms, 4 steps) to 2.4 min (83 atoms, 5 steps) on 16 vCPUs (Intel Xeon), summing to 8.2 min.", "r²SCAN single point, 8 runs: from 27 s (83 atoms, 8 k-points) to 4.0 min (83 atoms, 64 k-points) on 16 vCPUs (Intel Xeon), summing to 13 min.", "r²SCAN single point (42 atoms, 16 k-points): 27 s on 4 vCPUs (Intel Xeon).", "Together these used 6.0 vCPU-hours.", "Its runs, timed or not, include those on the perfect crystal, but not any shared ones behind its element's energy."]}}